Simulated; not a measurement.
{"formula": "CsIn2NpI6", "space_group": "R3", "property": "magnetic ground state among collinear orders", "method": {"name": "r²SCAN+U (U = 1 eV on Np)", "program": "dft", "known_error": "Our tests don't give its error for the magnetic order of a compound of Np or Pu, and it can choose the wrong order, or give one to a crystal that really has none."}, "notes": ["The moments are spins alone, and a site's is that within a sphere whose radius is about 0.4 of its atom's shortest bond.", "The values with spin–orbit coupling rest on a further run, with no atom moved and the spins started along c. All the others leave it out. A small change in an actinide's spin doesn't show that the coupling matters little.", "The moments on neptunium are the spins alone, without the orbital moment, which opposes the spin and is usually as large or larger. The real moments on neptunium, and their order, may be quite different, or they may vanish."], "caution": "Some of these results are doubtful; see the notes after them.", "values": {"magnetic_order": "ferromagnetic", "kind_of_order_is_decided_in_this_method": false, "net_moment_μB_per_formula_unit": 4.0, "magnetisation_T": 0.091, "site_moments_μB": {"Np": 3.87}, "with_spin_orbit": {"sizes_of_spin_moments_μB": {"Np": 3.74}, "net_spin_moment_μB_per_formula_unit": 3.89}, "without_it_on_the_same_k_points": {"sizes_of_spin_moments_μB": {"Np": 3.87}, "net_spin_moment_μB_per_formula_unit": 4.0}}, "structure": {"cell": {"a": 8.704, "c": 23.359}, "sites": [["Cs", "3a", 0, 0, 0], ["In", "3a", 0, 0, 0.1934], ["In", "3a", 0, 0, 0.7097], ["Np", "3a", 0, 0, 0.5187], ["I", "9b", 0.0415, 0.3615, 0.1113], ["I", "9b", 0.0863, 0.725, 0.2722]], "relaxed_in": "r²SCAN+U (U = 1 eV on Np)", "starting_structure": "a calculated one from the Alexandria database"}, "ground_state": {"method": "r²SCAN+U", "program": "dft", "energy_above_hull_meV_per_atom": 40}, "notes_on_the_results": {"notes": ["The magnetic order is undecided, since the lowest states are too close to rank with confidence. One of them has opposed spins and no net moment, and the values are for another. The spins lie 8.7 Å or more apart and hardly couple, so they would be paramagnetic at all but the lowest temperatures.", "This is the lowest state found from four collinear starts. With the full k-points, and relaxed only where that promised a gain, the best other state, in which the share of Np–Np pairs that are opposed is 2/3 at 8.70 Å and 1/3 at 9.27 Å, lies within 0.1 meV per Np of it.", "The electrons with a U may settle in several states, and this is the lowest that a search found in this cell."]}}